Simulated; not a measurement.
{"guest": "H", "face": "δ-Ni₂Si(100)", "about": "H in place of Ni, from the face inwards. That bears on whether it gathers at the face of a growing film of Ni2Si, or is buried in it. The face was cut from the crystal with a = 5.02, b = 3.71, c = 7.04 Å, with Ni outermost.", "method": "Plane-wave PAW DFT in VASP 6.6.1, with its usual datasets at 450 eV. rev-vdW-DF2 made the structures, from the proposals of the learned potential PET-MAD. RPBE, BEEF-vdW and r²SCAN+rVV10 are single points on those, with all lengths scaled to each one's own lattice. The face is an ideal one, in a small cell with no other defect, and energies are electronic unless they say otherwise. The slab is Ni40Si20, 11.9 Å thick with its lowest 24 atoms held, in a cell of 0.52 nm² by 25.6 Å. Its k-mesh is 3×3 for structures and 4×5 shifted for energies, which are extrapolated from a Gaussian smearing of 0.2 eV, and have a dipole correction. The slab's runs have no spin, and each state was tested for a magnet from one start in rev-vdW-DF2. As the clean slab relaxed, an atom moved by 0.44 Å from the ideal cut. Against rev-vdW-DF2's, lengths are +1.2% in RPBE, +0.7% in BEEF-vdW, -0.9% in r²SCAN+rVV10. The guest is counted from ½ H2, in the gas, and the atom that it replaces from ferromagnetic solid Ni, which needn't be in equilibrium with this compound.", "search": "One Ni atom was replaced in each of 4 of its planes, which belong to 2 unlike sublattices. Energies are compared within each. At each site, PET-MAD relaxed 32 starts up to 1.5 Å off the site, and DFT the lowest one or two that stayed within 2.4 Å of it and left the other atoms on theirs. Any structure in which whole planes of the film had slid was set aside, even if lower, since these values are for the unfaulted film. The guest may be lower between the atoms, on top of the face, or where a neighbour has filled the site, none of which is sought here, and nor is any barrier.", "known_errors": ["Our check against measurements, mostly quoted ones, had only lone atoms in pure metals, with no halogen and only two on a lattice site. It added the interstitials' zero-point energies. For the deepest H's energy against the enthalpy of solution in the bulk, in 14 cases (H), rev-vdW-DF2 was off by a mean 0.11 eV (24% of their mean size), and by 21% in the changes between them, which met our mark. The first figure is 42% in RPBE, 52% in BEEF-vdW and 23% in r²SCAN+rVV10. For the face's state against the deepest, beside the enthalpy of segregation, in 15 cases (C, S, Si and H), rev-vdW-DF2 was off by a mean 0.29 eV (23% of their mean size), and by 56% in the changes between them, which missed our mark. The first figure is 25% in RPBE, 25% in BEEF-vdW and 30% in r²SCAN+rVV10. Those on a lattice site were off by 0.70 eV (50%) and 0.75 eV (79%), against measurements that we had marked beforehand as weak.", "In random samples, the differences between a case's states and tops moved by a mean 0.01 eV (1% of their mean size) and at most 0.10 eV, in 174 cases, with two more k-points each way in rev-vdW-DF2. Lone atoms' formation energies then moved by a mean 0.01 eV (1% of their mean size) and at most 0.14 eV, in 171 cases. The Bader charges' grid wasn't tested.", "Our DFT code, a second code with its own datasets, differed on the energies between states and tops by a mean 0.02 eV (1% of their mean size) and at most 0.14 eV, in 122 cases, and in r²SCAN+rVV10 by a mean 0.02 eV (1% of their mean size) and at most 0.15 eV, in 122 cases. It didn't repeat the formation energies.", "On lattice sites, a larger slab moved those differences in rev-vdW-DF2 by a mean 0.11 eV (13% of their mean size) and at most 0.53 eV, in 18 cases, and the formation energies by a mean 0.09 eV (5% of their mean size) and at most 0.59 eV, in 20 cases.", "Between the atoms, a larger slab moved those differences in rev-vdW-DF2 by a mean 0.08 eV (4% of their mean size) and at most 0.37 eV, in 9 cases, and the formation energies by a mean 0.05 eV (4% of their mean size) and at most 0.20 eV, in 9 cases.", "With three times the starts, on the same potential, 1 of 119 states and 1 of 15 tops were new or over 0.05 eV lower."], "sites": [{"site_under_the_outermost_atoms_Å": 0.0, "sublattice": "A", "the_guest_lies": "at the side of the vacancy, whose own cost these energies include", "formation_energy_eV": {"rev-vdW-DF2": 0.26, "RPBE": 0.46, "BEEF-vdW": 0.5, "r²SCAN+rVV10": 0.19, "range": "0.31 eV, 88% of their mean size", "signs": "agree"}, "energy_over_that_at_4.4_Å_eV": {"rev-vdW-DF2": -1.48, "RPBE": -1.39, "BEEF-vdW": -1.54, "r²SCAN+rVV10": -1.59, "range": "0.20 eV, 13% of their mean size", "signs": "agree"}, "in_rev-vdW-DF2": {"move_off_the_site_Å": 2.36, "height_over_the_clean_face's_outermost_atoms_Å": 0.39, "nearest_neighbours_Å": {"Ni": [1.63, 1.68]}, "bader_charge_e": -0.19, "largest_move_of_a_film_atom_Å": 0.38, "it_and_its_neighbours_Å": "H 0.00 0.00 0.39; Ni -0.05 1.57 -0.04; Ni -0.06 -0.56 -1.19"}}, {"site_under_the_outermost_atoms_Å": 0.7, "sublattice": "B", "the_guest_lies": "at the side of the vacancy, whose own cost these energies include", "formation_energy_eV": {"rev-vdW-DF2": 0.62, "RPBE": 0.78, "BEEF-vdW": 0.8, "r²SCAN+rVV10": 0.57, "range": "0.23 eV, 33% of their mean size", "signs": "agree"}, "energy_over_that_at_3.8_Å_eV": {"rev-vdW-DF2": -1.13, "RPBE": -1.09, "BEEF-vdW": -1.23, "r²SCAN+rVV10": -1.2, "range": "0.14 eV, 12% of their mean size", "signs": "agree"}, "in_rev-vdW-DF2": {"move_off_the_site_Å": 2.08, "height_over_the_clean_face's_outermost_atoms_Å": 0.76, "nearest_neighbours_Å": {"Ni": [1.62], "Si": [1.71]}, "bader_charge_e": -0.45, "largest_move_of_a_film_atom_Å": 0.29, "it_and_its_neighbours_Å": "H 0.00 0.00 0.76; Ni -0.68 -1.27 0.02; Si -0.43 0.90 -0.62"}}, {"site_under_the_outermost_atoms_Å": 3.8, "sublattice": "B", "the_guest_lies": "at the side of the vacancy, whose own cost these energies include", "formation_energy_eV": {"rev-vdW-DF2": 1.76, "RPBE": 1.87, "BEEF-vdW": 2.03, "r²SCAN+rVV10": 1.77, "range": "0.27 eV, 15% of their mean size", "signs": "agree"}, "in_rev-vdW-DF2": {"move_off_the_site_Å": 1.26, "height_over_the_clean_face's_outermost_atoms_Å": -3.77, "nearest_neighbours_Å": {"Ni": [1.6, 1.67], "Si": [1.94]}, "bader_charge_e": -0.22, "largest_move_of_a_film_atom_Å": 0.16, "it_and_its_neighbours_Å": "H 0.00 0.00 -3.77; Ni 0.04 -0.87 -2.43; Ni -0.48 -1.16 -4.87; Si -1.92 0.20 -3.62"}}, {"site_under_the_outermost_atoms_Å": 4.4, "sublattice": "A", "the_guest_lies": "at the side of the vacancy, whose own cost these energies include", "formation_energy_eV": {"rev-vdW-DF2": 1.75, "RPBE": 1.85, "BEEF-vdW": 2.04, "r²SCAN+rVV10": 1.78, "range": "0.29 eV, 16% of their mean size", "signs": "agree"}, "in_rev-vdW-DF2": {"move_off_the_site_Å": 1.15, "height_over_the_clean_face's_outermost_atoms_Å": -3.34, "nearest_neighbours_Å": {"Ni": [1.62, 1.63]}, "bader_charge_e": -0.15, "largest_move_of_a_film_atom_Å": 0.13, "it_and_its_neighbours_Å": "H 0.00 0.00 -3.34; Ni -0.45 -0.73 -1.97; Ni 0.05 1.60 -3.04"}}], "doubts": ["Some of these results are doubtful; see the notes after them."], "notes_on_the_results": {"doubts": ["The clean slab may be a magnet, as its test with spin gave no usable energy."]}, "run_times": ["rev-vdW-DF2 single points on a crystal at several volumes in VASP, 2 runs (1 to 12 atoms): 356 to 1,033 s each on 16 vCPUs (AMD EPYC).", "RPBE single points on a crystal at several volumes in VASP, 2 runs (1 to 12 atoms): 41 to 621 s each on 16 vCPUs (AMD EPYC).", "BEEF-vdW single points on a crystal at several volumes in VASP, 2 runs (1 to 12 atoms): 380 to 1,097 s each on 16 vCPUs (AMD EPYC).", "r²SCAN+rVV10 single points on a crystal at several volumes in VASP, 2 runs (1 to 12 atoms): 106 to 1,146 s each on 16 vCPUs (AMD EPYC).", "a search with the learned potential PET-MAD, 5 runs (60 atoms): 46 to 87 s each on 16 vCPUs (AMD EPYC).", "rev-vdW-DF2 relaxation of a slab in VASP, with the learned potential PET-MAD choosing the steps, 11 runs (60 atoms): 446 to 1,346 s each on 16 vCPUs (AMD EPYC, Intel Xeon).", "rev-vdW-DF2 single point on a slab in VASP, with Bader's charges by critic2, 8 runs (60 atoms): 460 to 827 s each on 16 vCPUs (AMD EPYC).", "RPBE, BEEF-vdW and r²SCAN+rVV10 single points on a slab in VASP, 5 runs (60 atoms): 2,023 to 3,356 s each on 16 vCPUs (AMD EPYC, Intel Xeon).", "rev-vdW-DF2 test for spin in VASP, 5 runs (60 atoms): 4,226 to 9,289 s each on 16 vCPUs (AMD EPYC, Intel Xeon).", "rev-vdW-DF2 relaxation of a molecule, and its single points in four functionals, in VASP (2 atoms): 132 s on 16 vCPUs (AMD EPYC)."]}